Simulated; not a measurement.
{"formula": "Rh3Zn3Sb", "space_group": "R-3m", "property": "Bader charges", "method": {"name": "r²SCAN, with Bader's analysis of the density", "program": "our DFT code", "known_error": "In our tests on over 100 crystals, our DFT code's and VASP's mean charges of an element differed by 0.01 e in the median, and by about 0.3 e at most, in perchlorates, where our DFT code's match a calculation with all the electrons."}, "notes": ["A Bader charge is not an oxidation state: in a salt it's usually smaller, and in an alloy it also counts how the atoms share the space.", "Our own script averages the atoms' charges, and gives any maximum of the density on a bond between two like atoms of a non-metal or metalloid to those atoms.", "Electrons between the atoms, as in an electride, count as an atom's unless the density has a maximum there.", "The values leave out spin–orbit coupling."], "values": {"mean_charges_e": {"Rh": -0.61, "Zn": 0.47, "Sb": 0.41}, "mean_basin_volumes_Å3": {"Rh": 17.6, "Zn": 12.6, "Sb": 19.3}}, "structure": {"cell": {"a": 8.561, "c": 5.2}, "sites": [["Rh", "9d", 0.5, 0, 0.5], ["Zn", "9e", 0.5, 0, 0], ["Sb", "3a", 0, 0, 0]], "relaxed_in": "r²SCAN", "starting_structure": "a calculated one from the Alexandria database"}, "ground_state": {"method": "r²SCAN", "program": "our DFT code", "energy_above_hull_meV_per_atom": 70, "magnetic_order": "none"}, "run_times": {"this_property": ["Our DFT code, r²SCAN single point with Bader charges (7 atoms, 10×10×10 k-mesh): 36 s on 4 vCPUs (AMD EPYC)."]}}